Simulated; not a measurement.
{"formula": "La4FeIn", "space_group": "Immm", "property": "altermagnetism and spin splitting", "method": {"name": "r²SCAN", "program": "dft", "known_error": "Its classing of a given order agreed with a second analysis for all 137 antiferromagnets in our tests, so it is as sure as the calculated order and structure."}, "notes": ["These values belong to the calculated collinear order, which may well not be the real one, and another order would have others.", "The remaining notes are on the crystal's structure and ground state.", "r²SCAN puts the magnetic metals Cr, Fe and Co too low in energy beside many of their compounds, so one that has been made can seem unstable, most of all where that element is among its competing phases.", "r²SCAN can give a metal moments that are too large, or that the real one lacks, and can choose the wrong order."], "caution": "The crystal's structure or ground state is in some doubt; see the notes after the results.", "structure": {"cell": {"a": 6.139, "b": 7.406, "c": 16.046}, "sites": [["La", "4g", 0, 0.2771, 0], ["La", "4i", 0, 0, 0.19], ["La", "8l", 0, 0.2359, 0.3797], ["Fe", "4e", 0.3109, 0, 0], ["In", "4j", 0.5, 0, 0.3054]], "relaxed_in": "r²SCAN", "starting_structure": "a calculated one from the Alexandria database"}, "values": {"is_altermagnet": false, "largest_spin_moment_within_a_sphere_μB": 2.22}, "ground_state": {"method": "r²SCAN", "program": "dft", "energy_above_hull_meV_per_atom": 78, "magnetic_order": "antiferromagnetic"}, "notes_on_the_results": {"notes": ["In the calculated order, spins are parallel out to 6.14 Å, and opposed in all of the Fe–Fe pairs at 7.41 Å and in all at 7.76 Å. The real crystal's pattern can be another.", "It isn't an altermagnet, since a translation takes one spin's atoms to the other's, which makes the two spins' bands the same at every k-point. None of the orders that were searched is one.", "The remaining notes are on the crystal's structure and ground state.", "The crystal's relaxation moved far from the starting structure.", "The crystal's relaxation began in space group C2/m with 12 atoms in the primitive cell, and ended within 0.03 Å of the higher symmetry of space group Immm.", "In its magnetic order, a distortion strains the crystal by up to 0.3% and shifts atoms by up to 0.05 Å, which is averaged out in the structure that is given."]}}